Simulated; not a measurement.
{"formula": "Eu6UO12", "space_group": "R-3", "property": "relaxed structure and formation energy", "method": {"name": "r²SCAN", "program": "dft", "known_error": "On compounds of Pa to Cm in our tests, with or without rVV10, it missed over 50 measured formation enthalpies by 0.07 to 0.08 eV per atom and 147 volumes by 2.2% on average. Its competing phases and elements may have used any of our builds. Put on one zero, their energies agreed within 0.13 meV per atom in nine of ten, but about one magnetic run in fifty ended in another state."}, "notes": ["A learned potential took the relaxation's first steps, and DFT finished it. No distortion of lower symmetry was looked for, except any that an order of spins or orbitals brings, so the crystal may be unstable against one.", "The values with spin–orbit coupling rest on a further run, with no atom moved and the spins started along c. All the others leave it out. With Pa to Cm we haven't tested the coupling's effect on the formation energy against measurement, and it can differ much between functionals and between programs.", "The hull is built from a list of measured and predicted phases of these elements, in the same method. Most of those were relaxed by a learned potential and then loosely by DFT, which in a few left the potential's cell as it was.", "In our tests the cohesive energies of Th to Cm missed by up to 1 eV per atom.", "A label such as O1 counts that element's sites, in the structure's order.", "Our list of phases has no other structure of this formula, so none was compared.", "r²SCAN puts Eu's filled 4f levels too high, which narrows the gap of a compound of divalent Eu or closes it, and its volume can be 5% too small. It also binds trivalent Eu too weakly, by about 0.6 eV for each Eu atom beyond its usual error, in our test against measurement.", "Uranium has no stable isotope, so this crystal is radioactive.", "Beside the open 4f shell of trivalent Ce, Eu or Yb, the gap in r²SCAN usually opens at the 4f levels, and was 4 to 8 times too narrow in our tests on five oxides.", "r²SCAN can choose the wrong magnetic order, or give one to a crystal that really has none."], "caution": "Some of these results are doubtful; see the notes after them.", "values": {"formation_energy_eV_per_atom": -3.285, "energy_above_hull_meV_per_atom": 0, "cohesive_energy_eV_per_atom": 6.06, "band_gap_eV": 0.3, "gap_is_direct": false, "least_direct_gap_eV": 0.36, "density_g_per_cm3": 7.89, "volume_Å3_per_atom": 14.87, "magnetic_order": "ferromagnetic", "kind_of_order_is_decided_in_this_method": true, "net_moment_μB_per_formula_unit": 36.0, "formation_energy_with_spin_orbit_eV_per_atom": -3.322, "band_gap_with_spin_orbit_eV": 0.3, "dimensions_of_bonding": 3, "is_polar": false, "nearest_neighbours_Å": {"U–O": 2.09, "Eu–O": 2.25}, "neighbours": {"Eu": "7 O at 2.25 to 2.67 Å", "U": "6 O at 2.09 Å [UO₆ octahedron, angles 83 to 97°]", "O1": "4 Eu at 2.25 to 2.39 Å", "O2": "1 U at 2.09 Å and 3 Eu (1 at 2.41, 1 at 2.44 and 1 at 2.67 Å)"}, "shortest_distances_of_other_pairs_Å": {"Eu–Eu": 3.69, "Eu–U": 3.71}, "lowest_mixture_of_other_formulas": [{"formula": "Eu2O3", "space_group": "Ia-3", "share_of_atoms": 0.526, "formation_energy_eV_per_atom": -3.137}, {"formula": "Eu2UO6", "space_group": "Immm", "share_of_atoms": 0.474, "formation_energy_eV_per_atom": -3.377, "structure_is_by_analogy": true}], "energy_above_that_mixture_meV_per_atom": -35}, "structure": {"cell": {"a": 10.09, "c": 9.611}, "sites": [["Eu", "18f", 0.043, 0.2539, 0.6472], ["U", "3a", 0, 0, 0], ["O", "18f", 0.0317, 0.2235, 0.3998], ["O", "18f", 0.0412, 0.1955, 0.8907]], "relaxed_in": "r²SCAN", "before_relaxation": {"source": "a guess, made by putting other elements into another crystal's structure, and relaxing or resizing it with learned potentials", "space_group": "R-3", "cell": {"a": 10.086, "c": 9.603}, "sites": [["Eu", "18f", 0.0428, 0.2534, 0.6475], ["U", "3a", 0, 0, 0], ["O", "18f", 0.0318, 0.2237, 0.3998], ["O", "18f", 0.0409, 0.1955, 0.8909]]}}, "notes_on_the_results": {"notes": ["Through its 7 O, Eu shares edges with 8 Eu and 1 U, and corners with 2 Eu and 1 U. Through its 6 O, U shares edges with 6 Eu, and corners with 6 Eu.", "The formation energy is relative to distorted bcc Eu (antiferromagnetic in r²SCAN), α-U and O₂ molecules.", "The relaxed crystal is itself among the listed phases, one built by analogy with a form of La₆UO₁₂.", "Its Eu has a moment of about 6 μB, which marks it as trivalent, or nearly so. The real trivalent ion has no moment in its ground state, since its orbital moment, which is left out here, cancels its spin. r²SCAN also puts its one empty majority-spin 4f level at or just above the Fermi level, which closes any real gap or makes it far too narrow.", "The band gap is indirect, from a point near k = (0.12, 0.4, 0.16) to the zone-boundary point k = (0, 1, 0.5). Both edges of the gap belong to the majority spin. The least direct gap within one spin lies at Γ. Here k is in the reciprocal axes of the conventional cell.", "Spin–orbit coupling changes the gap by at most a third, and on average narrows the direct gaps by under a third of the least one, so the bands are taken not to be inverted by it."]}, "run_times": {"relaxation_and_ground_state": ["The learned potential PET-OMat, first guess at the structure, which DFT may not use (19 atoms): 10 s on 4 vCPUs (AMD EPYC).", "r²SCAN single point, 4 runs (19 atoms, spin-polarised): from 21 s to 51 s (both of those: 54 k-points, light settings) on 4 vCPUs (Intel Xeon), summing to 2.4 min.", "r²SCAN single point, 12 runs (spin-polarised): from 8 s (19 atoms, 54 k-points, light settings) to 97 s (38 atoms, 98 k-points) on 16 vCPUs, summing to 7.6 min.", "r²SCAN relaxation (19 atoms, 81 k-points, spin-polarised, 8 steps): 2.6 min on 16 vCPUs (Intel Xeon).", "r²SCAN single point with band energies, 4 runs (19 atoms, spin-polarised): from 17 s (54 k-points, bands at 13 k-points) to 58 s (196 k-points, bands at 92 k-points) on 16 vCPUs (Intel Xeon), summing to 2.6 min.", "r²SCAN+SOC single point with band energies, 2 runs (19 atoms, 54 k-points): 28 s (bands at 13 k-points) and 57 s (with a search for the band edges over many further k-points) on 16 vCPUs (Intel Xeon).", "Together these used 4.0 vCPU-hours."]}}